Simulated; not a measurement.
{"formula": "Ba8SrAu5", "space_group": "C2/m", "property": "magnetic ground state among collinear orders", "method": {"name": "r²SCAN", "program": "dft", "known_error": "On metals with no moment on V to Ni or in an f shell in our tests, it told rightly whether a magnet has a net moment or is an antiferromagnet in 4 of 7, gave moments to 7 of 18 that have no magnetic order, and made weak magnets' moments several times too large. Its competing phases and elements may have used any of our builds. Put on one zero, their energies agreed within 0.13 meV per atom in nine of ten, but about one magnetic run in fifty ended in another state."}, "notes": ["The moments are spins alone, and a site's is that within a sphere whose radius is about 0.4 of its atom's shortest bond.", "The values with spin–orbit coupling rest on a further run, with no atom moved and the spins started along c. All the others leave it out.", "The polarisation is averaged over about 0.1 eV.", "This is the lowest state found from two collinear starts."], "caution": "Some of these results are doubtful; see the notes after them.", "values": {"magnetic_order": "ferromagnetic", "kind_of_order_is_decided_in_this_method": false, "net_moment_μB_per_formula_unit": 0.26, "magnetisation_T": 0.005, "site_moments_μB": {"Sr": 0.07}, "spin_polarisation_at_fermi_level_percent": 0, "with_spin_orbit": {"net_spin_moment_μB_per_formula_unit": 0.17}, "without_it_on_the_same_k_points": {"net_spin_moment_μB_per_formula_unit": 0.2}}, "structure": {"cell": {"a": 24.367, "b": 4.724, "c": 11.792, "beta": 103.62}, "sites": [["Ba", "4i", 0.0737, 0, 0.6595], ["Ba", "4i", 0.2611, 0, 0.3392], ["Ba", "4i", 0.3294, 0, 0.0079], ["Ba", "4i", 0.4084, 0, 0.6625], ["Sr", "2a", 0, 0, 0], ["Au", "2d", 0, 0.5, 0.5], ["Au", "4i", 0.1649, 0, 0.4942], ["Au", "4i", 0.2037, 0, 0.8287]], "relaxed_in": "r²SCAN", "starting_structure": "a calculated one from the Alexandria database"}, "ground_state": {"method": "r²SCAN", "program": "dft", "energy_above_hull_meV_per_atom": 34}, "notes_on_the_results": {"notes": ["The magnetic order is undecided, since no order with opposed spins was tried. The values are for parallel spins. DFT often gives a metal weak moments that the real one lacks, so this one's may not be real."]}}